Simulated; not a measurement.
{"formula": "C5H2N2O6U", "space_group": "C2/c", "property": "orbital make-up of the electronic states", "method": {"name": "r²SCAN+rVV10, with Löwdin's projections of the states", "program": "our DFT code", "known_error": "In our tests on 61 crystals, our DFT code and VASP agreed within 0.05 eV on a centre and 1 point on a share nine times in ten, but another choice of orbitals often changes a share by 10 to 60% of itself, and typically moves a centre by 0.1 eV, or by 0.3 for an early metal's d and 0.7 for a metal's p."}, "notes": ["Our DFT code projects the states on free atoms' orbitals, made orthogonal by Löwdin's method, and our own script averages over energy, so counts and shares are approximate.", "A shell's centre is the mean energy of the middle 80% of its filled states, over all its element's atoms, and its marks are the means around their 10% and 90% points. Its count includes its share of the bonds, so a formally empty shell has one too.", "Energies are from the valence-band top, and states are counted down to −12 eV. A shell may have gaps between its marks, so its centre is a mean and needn't be a level. Weight in a distant band can pull a mark far out, and the centre too.", "In reality the 5f states of U are much changed by spin–orbit coupling and by correlation, which are left out, so their figures are only a rough guide.", "The shares of the highest filled and the lowest empty state are means over any states that are degenerate with them. Those within 0.3 eV can differ, since a flatter band nearby can outweigh that state.", "The rest of the states lies in shells that aren't named, such as most elements' outer s, or in no orbital, as between the atoms. Most metals' empty p shells aren't projected on, so their neighbours' counts and shares take in part of that weight.", "The d shell of U is wide enough to take in part of the neighbours' states, so its weight in the filled states can be too high.", "The remaining notes are on the crystal's structure and ground state.", "Where empty 5f levels set the gap, that in r²SCAN+rVV10 can be far narrower than a hybrid functional's, and we haven't tested it against measurement.", "With spin–orbit coupling a gap in r²SCAN+rVV10 is usually too narrow, so it needn't be nearer the real one than the gap without."], "caution": "Some of these results are doubtful; see the notes after them.", "values": {"filled_shells": {"U 6d": {"electrons_per_atom": 1.7, "centre_eV": -3.69, "lower_mark_eV": -7.2, "upper_mark_eV": -2.1}, "U 5f": {"electrons_per_atom": 2.6, "centre_eV": -1.81, "lower_mark_eV": -4.1, "upper_mark_eV": -0.7}, "C 2p": {"electrons_per_atom": 2.3, "centre_eV": -5.45, "lower_mark_eV": -10.3, "upper_mark_eV": -0.4}, "O 2p": {"electrons_per_atom": 4.5, "centre_eV": -2.86, "lower_mark_eV": -6.8, "upper_mark_eV": -0.9}, "N 2p": {"electrons_per_atom": 3.6, "centre_eV": -4.71, "lower_mark_eV": -10.0, "upper_mark_eV": -1.2}, "H 1s": {"electrons_per_atom": 0.6, "centre_eV": -7.05, "lower_mark_eV": -10.1, "upper_mark_eV": -4.3}}, "shares_within_0.3_eV_of_the_valence_band_top_percent": {"C 2p": 72, "O 2p": 18, "N 2p": 6, "U 5f": 3, "the rest": 1}, "shares_within_0.3_eV_of_the_conduction_band_bottom_percent": {"U 5f": 95, "O 2p": 2, "C 2p": 2, "the rest": 1}, "shares_of_the_highest_filled_state_percent": {"C 2p": 72, "O 2p": 16, "N 2p": 7, "U 5f": 4, "the rest": 2}, "shares_of_the_lowest_empty_state_percent": {"U 5f": 92, "C 2p": 6, "O 2p": 1, "N 2p": 1}}, "structure": {"cell": {"a": 19.974, "b": 6.759, "c": 13.601, "beta": 123.8}, "sites": [["U", "8f", 0.1308, 0.0913, 0.4955], ["C", "8f", 0.0986, 0.4924, 0.1284], ["C", "8f", 0.1121, 0.387, 0.7885], ["C", "8f", 0.1204, 0.2376, 0.7266], ["C", "8f", 0.1227, 0.4038, 0.9036], ["C", "8f", 0.1343, 0.0244, 0.742], ["O", "8f", 0.0247, 0.0644, 0.4069], ["O", "8f", 0.1143, 0.4246, 0.4321], ["O", "8f", 0.1347, 0.0675, 0.3233], ["O", "8f", 0.1394, 0.2528, 0.9678], ["O", "8f", 0.1435, 0.0592, 0.1672], ["O", "8f", 0.2366, 0.1176, 0.5841], ["N", "8f", 0.0976, 0.4462, 0.2229], ["N", "8f", 0.1121, 0.3159, 0.6276], ["H", "8f", 0.0918, 0.3851, 0.0652], ["H", "8f", 0.0998, 0.3055, 0.2528]], "relaxed_in": "r²SCAN+rVV10", "starting_structure": "a measured one from the Crystallography Open Database"}, "ground_state": {"method": "r²SCAN+rVV10", "program": "our DFT code", "energy_above_hull_meV_per_atom": 121, "magnetic_order": "none"}, "notes_on_the_results": {"notes": ["What a shell has below the lowest energy that is counted, as in the 2s bands of N, O and F, is left out, so its count can be short. That limit may run through a band here, so the marks and centres of C 2p, N 2p and H 1s may depend on it.", "The remaining notes are on the crystal's structure and ground state.", "The ground state's band edges weren't searched for again with spin–orbit coupling, so its gap with that may be too wide."]}, "run_times": {"this_property": ["Our DFT code, r²SCAN+rVV10 single point with density of states (64 atoms, 4×4×4 k-mesh, 9×9×9 k-mesh for the density of states): 4.2 min on 16 vCPUs (AMD EPYC)."]}}